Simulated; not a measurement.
{"formula": "Ti3Zn2Ga", "space_group": "Cmmm", "property": "magnetic ground state among collinear orders", "method": {"name": "r²SCAN", "program": "dft", "known_error": "On metals with no moment on V to Ni or in an f shell in our tests, it told rightly whether a magnet has a net moment or is an antiferromagnet in 4 of 7, gave moments to 7 of 18 that have no magnetic order, and made weak magnets' moments several times too large. Its competing phases and elements may have used any of our builds. Put on one zero, their energies agreed within 0.13 meV per atom in nine of ten, but about one magnetic run in fifty ended in another state."}, "notes": ["The moments are spins alone, and a site's is that within a sphere whose radius is about 0.4 of its atom's shortest bond.", "A label such as Ti1 counts that element's sites, in the structure's order.", "r²SCAN can give a metal moments that are too large, or that the real one lacks, and can choose the wrong order."], "caution": "Some of these results are doubtful; see the notes after them.", "values": {"magnetic_order": "antiferromagnetic", "kind_of_order_is_decided_in_this_method": true, "net_moment_μB_per_formula_unit": 0.0, "site_moments_μB": {"Ti1": [0.82, -0.82], "Ti2": [0.79, -0.79]}, "list_of_orders": [{"order": "the ground state's order (spins opposed in none of the Ti2–Ti2 pairs at 2.81 Å, all of the Ti1–Ti1 pairs at 3.91 Å and none of the Ti1–Ti2 pairs at 3.97 Å)", "energy_meV_per_magnetic_atom": -7.0}, {"order": "parallel spins", "energy_meV_per_magnetic_atom": 0}, {"order": "spins opposed in all of the Ti2–Ti2 pairs at 2.81 Å, all of the Ti1–Ti1 pairs at 3.91 Å and all of the Ti1–Ti2 pairs at 3.97 Å", "energy_meV_per_magnetic_atom": 7.9}]}, "structure": {"cell": {"a": 3.981, "b": 11.938, "c": 3.905}, "sites": [["Ti", "2a", 0, 0, 0], ["Ti", "4i", 0, 0.3331, 0], ["Zn", "4j", 0, 0.1682, 0.5], ["Ga", "2c", 0.5, 0, 0.5]], "relaxed_in": "r²SCAN", "starting_structure": "a calculated one from the Alexandria database"}, "ground_state": {"method": "r²SCAN", "program": "dft", "energy_above_hull_meV_per_atom": 12}, "notes_on_the_results": {"notes": ["By their coarse meshes of k-points, the list's energies can be several meV off.", "Spins are parallel out to 2.82 Å, and opposed in all of the Ti1–Ti1 pairs at 3.90 Å and in all of the Ti2–Ti2 pairs at 3.90 Å. The spins form alternating (001) layers, 3.9 Å apart.", "This is the lowest state found from 15 collinear starts. The list's distances and energies, per Ti, are from rougher runs with fewer k-points, on the structure relaxed from parallel spins. With the two compared states relaxed and with the full k-points, this state lies 9.0 meV per Ti below parallel spins. The list leaves out further states, from +10.4 up."]}}